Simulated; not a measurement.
{"formula": "SrCa4P8", "space_group": "C2/m", "property": "point defect", "of": {"defect": "Ge on P's site", "site": ["P", "4i", 0.4486, 0, 0.3386]}, "method": {"name": "r²SCAN supercell at one k-point, searched from several starting structures in PBEsol, corrected for its size, and set against HSE06's band edges", "program": "VASP 6.6.1, with our DFT code for the band edges and the permittivity, and pydefect 0.10.1 for the correction", "known_error": "Twenty-four acceptors' levels were 0.26 eV from measured ones on average, and mostly too deep; formation energies were 0.5 eV off for Schottky and Frenkel pairs, nearly all in halides, and a like calculation of neutral oxygen vacancies was 0.8 eV off."}, "notes": ["Only the nearest neighbours are listed, so longer bonds may be left out.", "The remaining notes are on the crystal's structure and ground state.", "The gap in r²SCAN is typically 20 to 30% too narrow, by our tests."], "caution": "Some of these results are doubtful; see the notes after them.", "structure": {"cell": {"a": 6.993, "b": 11.929, "c": 7.545, "beta": 107.18}, "sites": [["Sr", "2a", 0, 0, 0], ["Ca", "4g", 0, 0.3262, 0], ["Ca", "4h", 0, 0.1645, 0.5], ["P", "4i", 0.2805, 0, 0.7425], ["P", "4i", 0.4486, 0, 0.3386], ["P", "8j", 0.2221, 0.3453, 0.7332]], "relaxed_in": "r²SCAN", "starting_structure": "a calculated one, made by putting other elements into a structure from the Materials Project or the Crystallography Open Database and relaxing it with the learned potential PET-OMat"}, "values": {"host_band_gap_eV": 1.87, "stable_charges": [1, -1], "further_charges_may_be_stable": true, "transition_levels": [{"charges": "+1/-1", "above_valence_band_eV": 0.15, "below_conduction_band_eV": 1.72}], "formation_energy_with_fermi_level_at_valence_band_top_eV": {"+1": 0.82, "-1": 1.11}, "formation_energy_with_fermi_level_in_mid_gap_eV": 0.18, "growth_for_these_energies": {"favours_the_defect": "most", "chemical_potentials_from_elements_at_0_K_eV": {"Ge": -0.26, "P": -0.28}, "in_equilibrium_with": ["the phases into which the crystal would decompose, in its place", "solid SrP₂ from the Materials Project", "solid Sr₃Ge₂P₄ from the Materials Project"]}}, "ground_state": {"method": "r²SCAN", "program": "our DFT code", "energy_above_hull_meV_per_atom": 7, "magnetic_order": "none"}, "notes_on_the_results": {"notes": ["Charges from +1 to −1 were calculated, in a supercell of 52 atoms whose images lie 11.0 Å apart. There, at one mean-value k-point, away from Γ, VASP relaxed eleven defect structures with PBEsol, and then, with r²SCAN, the best at each charge that the defect held. A relaxation stops, often at its first step in the second functional, once it is predicted to gain under 4 meV more in the first or 8 meV in the second, and that gain is counted. One that runs out of steps may have up to 50 meV left. The size correction (after Kumagai and Oba) uses a static permittivity of 14.0 to 15.9 by axis. Of three sites it is on the one that is lowest at a charge of −1, by 1.61 and 1.65 eV in PBEsol. Its other charges were started only there, and on another site its levels may differ.", "Aligned by the mean electrostatic potential, HSE06's valence-band top lies 0.32 eV below r²SCAN's, and its conduction-band bottom 0.15 eV above r²SCAN's, whose gap is 1.40 eV with the supercell's settings. Unless it is said below, a deep level stays put while those edges move, so its depth changes by that edge's shift.", "The level (+1/−1) is where those two charges cross, but the charge 0 may be stable between them, since the search for a trapped hole found only one that has at most a quarter of its orbital on any one atom, and whose depth this method can't give. The charge of +1 may not be stable at all, since the state at a charge of 0 may lie lower.", "At a charge of −1, it has 4 P at 2.31 to 2.39 Å, where P had 4 P at 2.16 to 2.33 Å. At a charge of +1, it has 3 P at 2.25 to 2.28 Å, where P had 4 P at 2.16 to 2.33 Å (of which 1 P is now 3.03 Å away), and lies 0.3 Å off the site.", "These energies put the crystal 7 meV per atom above its competing phases of other formulas, which is within the functional's error, so it is taken as level with them, which narrows the chemical potentials' range or fixes them.", "These further numbers aren't settled. At a charge of 0 the search for a trapped hole found one that is bound by 0.14 eV, but only 14% of it lies on its leading atom. The distortion that traps the hole costs 0.31 eV, so that its light would peak at 1.41 eV.", "With the Fermi level less than 0.76 eV below the conduction-band bottom its energy is below zero, so it would form until it had pushed the Fermi level back."]}, "run_times": {"this_property": ["Our DFT code, r²SCAN single point (13 atoms, 32 k-points): 6 s on 4 vCPUs (AMD EPYC).", "Our DFT code, HSE06 single point with band energies (13 atoms, 63 k-points, bands at 6 k-points): 4.2 min on 16 vCPUs (AMD EPYC).", "Our DFT code, r²SCAN single point with band energies (13 atoms, 63 k-points, bands at 4 k-points): 9 s on 4 vCPUs (AMD EPYC).", "Our DFT code, r²SCAN DFPT Γ-point phonons, permittivity and Born charges with their ground state (13 atoms, 84 k-points, further k-points of its own for the field's response): 66 s on 16 vCPUs (AMD EPYC).", "pydefect, finite-size charge corrections, 14 runs: 2 to 3 s each on 4 vCPUs, summing to 30 s.", "Its runs, timed or not, include those on the perfect crystal, and any on an element, but not those behind its hull of competing phases."]}}